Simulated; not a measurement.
{"material": "BeO with Zn on 41.7% of the cation sites, stress-free", "wanted": "its permittivity, stiffness and piezoelectric constants", "series": ["BeO with n Zn on cation sites, in a cell of 48 formula units, stress-free: the number n changes"], "method": "Plane-wave PAW DFT in our DFT code, at 0 K, in a neutral periodic cell of 48 formula units, Be28Zn20O48, with a smooth cutoff centred at 570 eV (510 in HSE06). Structures were searched with the learned potential PET-MAD, and relaxed on the forces of r²SCAN+rVV10. The cations are in one fixed quasi-random arrangement. The cell's a and c are relaxed, and it keeps its hexagonal shape. Values in r²SCAN, PBEsol, LDA and HSE06 are each relaxed again in that functional, on its own lattice. Gaps are between the last filled and the first empty level on four k-points that include Γ, after a search for lower electronic states. Optical permittivities and Born charges are by perturbation theory, on k-points that our DFT code refines. The ions' harmonic response, the stiffness and the Berry phases are by finite differences on the k-point (¼, ¼, ¼), and in HSE06 on those four points.", "definitions": "Permittivities are relative and at fixed strain, stiffnesses are at fixed field, and piezoelectric constants are the proper ones. All are those of one domain, with no part from moving walls, hopping defects or a change of phase. Axis 3 is c, from a cation to the anion that it bonds along c, and the tensors are averaged about it. d33f = e33/C33 and e31f = e31 − e33·C13/C33 are a clamped film's, kt² = e33²/(e33² + ε₀·ε33·C33), and the sound speed is the longitudinal one at open circuit. The effective polar frequency is that at which one vibration with all the Born charges' strength would give the ions' part of the permittivity. The shifts are means along axis 3, for a field or a strain along it, and linearity is tested only there. Coordinations are Hoppe's effective ones.", "known_errors": ["Mean errors of r²SCAN+rVV10 against measurements at room temperature, with marks that were set beforehand: undoped wurtzites' stiffness, 5% on 15 values (mark 10%); undoped wurtzites' piezoelectric constants, 17% on 6 values (mark 20%); undoped wurtzites' static permittivity, 8% on 5 values (mark 15%); d33 in wurtzite alloys other than AlScN, 57% on 4 values (mark 30%), which misses; their gain in d33, 37% on 6 changes with doping (mark 50%); wurtzites' optical permittivity, 12% on 11 values (mark 10%) and 37% on 5 changes with doping (mark 50%), which misses.", "Most alloys' measured values are films' or resonators', and laboratories differ by up to about half, so that error may not all be the method's. Strained films, GaN's piezoelectric constants and hosts other than AlN, GaN and ZnO weren't checked against measurements.", "Against denser k-meshes, in three alloys, the semilocal permittivities, stiffnesses and e33 moved by 0.2% at most, and the shears' e by under 2%.", "In 8 polar cells VASP, along our DFT code's patterns of shifts, differed on average by 12.6% in the ions' part of ε33, 1.2% in e33 and 0.3% in C33.", "In 12 nitride alloys, the standard deviation between two or three quasi-random arrangements was 0 to 8% in e33, 1 to 12% in d33f and 0 to 5% in ε33."], "doubts": ["Some of these results are doubtful; see the notes after them."], "phases": {"wurtzite": {"static_permittivity_33": {"r²SCAN+rVV10": 8.99, "r²SCAN": 9.17, "PBEsol": 9.39, "LDA": 8.84, "HSE06": 9.77}, "static_permittivity_11": {"r²SCAN+rVV10": 8.64, "r²SCAN": 8.93, "PBEsol": 8.9, "LDA": 8.35, "HSE06": 11.58}, "optical_permittivity_33": {"r²SCAN+rVV10": 3.52, "r²SCAN": 3.5, "PBEsol": 3.81, "LDA": 3.75, "HSE06": 3.36}, "optical_permittivity_11": {"r²SCAN+rVV10": 3.44, "r²SCAN": 3.42, "PBEsol": 3.71, "LDA": 3.66, "HSE06": 3.29}, "e33_C_per_m2": {"r²SCAN+rVV10": 0.86, "r²SCAN": 0.8, "PBEsol": 0.83, "LDA": 0.9, "HSE06": 0.85}, "e31_C_per_m2": {"r²SCAN+rVV10": -0.41, "r²SCAN": -0.36, "PBEsol": -0.42, "LDA": -0.47, "HSE06": 0.12}, "e15_C_per_m2": {"r²SCAN+rVV10": -0.25, "r²SCAN": -0.19, "PBEsol": -0.25, "LDA": -0.3, "HSE06": 0.09}, "d33_pm_per_V": {"r²SCAN+rVV10": 4.0, "r²SCAN": 3.7, "PBEsol": 4.1, "LDA": 4.1, "HSE06": 3.1}, "d31_pm_per_V": {"r²SCAN+rVV10": -2.1, "r²SCAN": -1.9, "PBEsol": -2.1, "LDA": -2.2, "HSE06": -0.7}, "d15_pm_per_V": {"r²SCAN+rVV10": -3.2, "r²SCAN": -2.5, "PBEsol": -3.4, "LDA": -3.8, "HSE06": 1.2}, "d33f_pm_per_V": {"r²SCAN+rVV10": 2.56, "r²SCAN": 2.41, "PBEsol": 2.57, "LDA": 2.58, "HSE06": 2.61}, "e31f_C_per_m2": {"r²SCAN+rVV10": -0.71, "r²SCAN": -0.64, "PBEsol": -0.7, "LDA": -0.78, "HSE06": -0.15}, "thickness_coupling_kt2_percent": {"r²SCAN+rVV10": 2.7, "r²SCAN": 2.3, "PBEsol": 2.5, "LDA": 2.9, "HSE06": 2.5}, "C33_GPa": {"r²SCAN+rVV10": 336, "r²SCAN": 330, "PBEsol": 322, "LDA": 348, "HSE06": 324}, "C11_GPa": {"r²SCAN+rVV10": 294, "r²SCAN": 287, "PBEsol": 282, "LDA": 305, "HSE06": 193}, "C12_GPa": {"r²SCAN+rVV10": 130, "r²SCAN": 125, "PBEsol": 124, "LDA": 136, "HSE06": 81}, "C13_GPa": {"r²SCAN+rVV10": 117, "r²SCAN": 114, "PBEsol": 112, "LDA": 122, "HSE06": 105}, "C44_GPa": {"r²SCAN+rVV10": 77, "r²SCAN": 77, "PBEsol": 73, "LDA": 78, "HSE06": 75}, "sound_speed_along_c_km_per_s": {"r²SCAN+rVV10": 8.62, "r²SCAN": 8.56, "PBEsol": 8.45, "LDA": 8.66, "HSE06": 8.5}, "gap_eV": {"r²SCAN+rVV10": 3.53, "r²SCAN": 3.56, "PBEsol": 2.91, "LDA": 3.09, "HSE06": 4.87}, "lattice_constants_A": {"r²SCAN+rVV10": [2.912, 4.719], "r²SCAN": [2.92, 4.728], "PBEsol": [2.916, 4.73], "LDA": [2.883, 4.682], "HSE06": [2.925, 4.718]}, "what_explains_them_in_r²SCAN+rVV10": {"c_over_a": 1.62, "mean_u": 0.3769, "least_and_most_buckling_of_a_column_A": [0.4, 0.75], "volume_per_cation_site_A3": 17.33, "density_g_per_cm3": 4.647, "by_element": {"Be": {"coordination": 3.9, "bond_A": 1.674, "bader_charge_e": 1.76, "born_charge_11_33_e": [1.89, 1.95], "shift_against_O_pm_per_MV_per_cm": 0.23, "shift_against_O_pm_per_percent_of_strain": 0.24}, "Zn": {"coordination": 4.0, "bond_A": 1.935, "bader_charge_e": 1.28, "born_charge_11_33_e": [1.96, 2.05], "shift_against_O_pm_per_MV_per_cm": 0.3, "shift_against_O_pm_per_percent_of_strain": 1.5}, "O": {"coordination": 3.3, "bond_A": 1.73, "bader_charge_e": -1.56, "born_charge_11_33_e": [-1.92, -1.99]}}, "largest_shear_stress_that_the_held_shape_leaves_GPa": 1.1, "effective_polar_frequency_11_33_per_cm": [516, 521], "ions'_part_of_the_permittivity_33": {"linear": 5.48, "between fields of ±1 MV/cm": 5.48}, "with_the_ions_clamped": {"e33_C_per_m2": -0.61, "C33_GPa": 424}, "ions'_part_of_e33_C_per_m2": {"linear": 1.47, "between strains of ±0.5%": 1.46}}}}, "changes": {"from": "BeO, stress-free", "the wurtzite phase's static permittivity along c": {"r²SCAN+rVV10": 1.56, "r²SCAN": 1.67, "PBEsol": 1.73, "LDA": 1.53, "HSE06": 2.32, "methods_agree_on_the_sign": "yes"}, "the wurtzite phase's e33, in C/m²": {"r²SCAN+rVV10": 0.58, "r²SCAN": 0.57, "PBEsol": 0.46, "LDA": 0.45, "HSE06": 0.6, "methods_agree_on_the_sign": "yes"}, "the wurtzite phase's d33 with its plane clamped, in pm/V": {"r²SCAN+rVV10": 2.0, "r²SCAN": 1.94, "PBEsol": 1.79, "LDA": 1.69, "HSE06": 2.1, "methods_agree_on_the_sign": "yes"}, "the wurtzite phase's thickness coupling kt², in %": {"r²SCAN+rVV10": 2.5, "r²SCAN": 2.1, "PBEsol": 2.1, "LDA": 2.3, "HSE06": 2.3, "methods_agree_on_the_sign": "yes"}, "the wurtzite phase's C33, in GPa": {"r²SCAN+rVV10": -170, "r²SCAN": -171, "PBEsol": -153, "LDA": -158, "HSE06": -178, "methods_agree_on_the_sign": "yes"}}, "r²SCAN+rVV10_structure_of_the_wurtzite_phase": {"cell_A": [[8.737, 0.0, 0.0], [0.0, 10.089, 0.0], [0.0, 0.0, 9.438]], "fractional_positions": {"Be": "0.9979 0.0076 0.9821; 0.1612 0.2405 0.9894; 0.9900 0.0080 0.5031; 0.1473 0.2546 0.5083; 0.9930 0.1673 0.7453; 0.1491 0.4087 0.7480; 0.9958 0.6760 0.2664; 0.1508 0.9240 0.2542; 0.9889 0.4949 0.5149; 0.9914 0.6691 0.7455; 0.1554 0.9186 0.7494; 0.3322 0.1732 0.2571; 0.5072 0.4105 0.2558; 0.5176 0.2509 0.4981; 0.5064 0.7512 0.9948; 0.5137 0.9244 0.2526; 0.5091 0.9079 0.7508; 0.8334 0.2508 0.9753; 0.6813 0.0023 0.5034; 0.8354 0.2497 0.5163; 0.6773 0.1612 0.7368; 0.8318 0.4182 0.7462; 0.6615 0.4963 0.9924; 0.8412 0.9130 0.2579; 0.6835 0.4963 0.5095; 0.8365 0.7395 0.5080; 0.6775 0.6668 0.7526; 0.8405 0.9187 0.7377", "Zn": "0.9999 0.1602 0.2491; 0.1599 0.4088 0.2546; 0.9876 0.4919 0.9951; 0.1528 0.7627 0.0074; 0.1514 0.7627 0.4996; 0.3354 0.9952 0.0098; 0.5058 0.2471 0.0045; 0.3354 0.0088 0.4892; 0.3277 0.1596 0.7353; 0.5070 0.4131 0.7398; 0.3248 0.4924 0.0044; 0.3387 0.6776 0.2458; 0.3343 0.4844 0.4952; 0.5211 0.7589 0.5049; 0.3290 0.6718 0.7532; 0.6770 0.9993 0.9947; 0.6760 0.1658 0.2562; 0.8319 0.4185 0.2593; 0.8312 0.7563 0.0015; 0.6665 0.6644 0.2485", "O": "0.9968 0.9843 0.1710; 0.1839 0.2363 0.1691; 0.9906 0.1697 0.4555; 0.1332 0.4074 0.4572; 0.9993 0.0051 0.6801; 0.1403 0.2534 0.6815; 0.9968 0.1675 0.9279; 0.1579 0.3908 0.9249; 0.0012 0.5302 0.1953; 0.1469 0.7665 0.2158; 0.9805 0.6526 0.4433; 0.1376 0.9419 0.4244; 0.9934 0.4997 0.6928; 0.1392 0.7624 0.7037; 0.9974 0.6630 0.9135; 0.1480 0.9359 0.9212; 0.3385 0.0049 0.2176; 0.4860 0.2539 0.2094; 0.3267 0.1980 0.4381; 0.5337 0.4080 0.4394; 0.3352 0.9676 0.6948; 0.5215 0.2331 0.6694; 0.3175 0.1730 0.9371; 0.5140 0.4249 0.9394; 0.3544 0.4897 0.2135; 0.5079 0.7795 0.1727; 0.3367 0.6717 0.4525; 0.5302 0.9341 0.4258; 0.3050 0.4855 0.7015; 0.5273 0.7523 0.7064; 0.3461 0.6792 0.9618; 0.5057 0.9000 0.9231; 0.6802 0.9831 0.1983; 0.8367 0.2540 0.1505; 0.6799 0.1661 0.4597; 0.8348 0.4088 0.4642; 0.6738 0.9960 0.6842; 0.8345 0.2493 0.6898; 0.6835 0.1724 0.9116; 0.8095 0.4076 0.9206; 0.6489 0.4876 0.1713; 0.8519 0.7607 0.2070; 0.6919 0.6499 0.4519; 0.8374 0.9189 0.4422; 0.6881 0.5113 0.6835; 0.8347 0.7515 0.6863; 0.6555 0.6559 0.9351; 0.8572 0.9265 0.9102"}}, "notes_on_the_results": {"doubts": ["The wurtzite phase's softest strain has a modulus of 75 GPa in r²SCAN+rVV10, 75 GPa in r²SCAN, 72 GPa in PBEsol, 76 GPa in LDA and 18 GPa in HSE06, so the constants d that involve it are uncertain."]}, "run_times": ["one phase's search with PET-MAD, and its r²SCAN+rVV10 relaxations in our DFT code, 2 runs (96 atoms): 70 to 121 s each on 8 vCPUs (Intel Xeon).", "r²SCAN+rVV10 relaxations and responses to fields and strains, for 1 phase, in our DFT code (96 atoms): 622 s on 16 vCPUs (AMD EPYC).", "the phases relaxed again in r²SCAN, in our DFT code, with steps from PET-MAD (96 atoms): 49 s on 8 vCPUs (Intel Xeon).", "r²SCAN relaxations and responses to fields and strains, for 1 phase, in our DFT code (96 atoms): 564 s on 16 vCPUs (AMD EPYC).", "the phases relaxed again in PBEsol, in our DFT code, with steps from PET-MAD (96 atoms): 34 s on 8 vCPUs (Intel Xeon).", "PBEsol relaxations and responses to fields and strains, for 1 phase, in our DFT code (96 atoms): 348 s on 16 vCPUs (AMD EPYC).", "the phases relaxed again in LDA, in our DFT code, with steps from PET-MAD (96 atoms): 56 s on 8 vCPUs (Intel Xeon).", "LDA relaxations and responses to fields and strains, for 1 phase, in our DFT code (96 atoms): 202 s on 16 vCPUs (AMD EPYC).", "HSE06 relaxations and responses to fields and strains, for 1 phase, in our DFT code (96 atoms): 4,726 s on 16 vCPUs (Intel Xeon)."]}